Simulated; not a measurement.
{"film": "amorphous In–Ga–Zn oxide (In:Ga:Zn = 1:2:1)", "defect": "one added H", "method": "Plane-wave PAW DFT in VASP 6.6.1, with the potentials In_d, Ga_d_GW, Zn, O and H, at 450 eV, in a periodic amorphous cell of about 72 metal atoms, made self-consistent at the one k-point (¼, ¼, ¼). Each run begins with a rough one in PBEsol, which in a charged cell gives a BRMIX warning, as it starts from neutral atoms. Every run is a single point at a structure that r²SCAN relaxed in our DFT code, in a cell that a learned potential had quenched. A defect's structure is a minimum from a search about one site. It needn't be the lowest there, nor its charge the stable one. The cell has one defect for about 100 O, and a uniform background cancels any charge. Its O are matched to the perfect film's by the least movement, which also names any vacant site, and a distance from the defect is from the nearest of that site and its H. r²SCAN and LAK are meta-GGAs, and HSE06 is a screened hybrid. A shift is a core electron's binding energy, as XPS sees it, less its element's mean in the perfect cell. An initial-state shift has no hole, and is that of the depth of r²SCAN's 1s level, for the metals too. A shift with the hole comes from the cost in total energy of taking an electron from one atom's O 1s, In 3d, Ga 2p or Zn 2p shell and out of the cell, while the valence electrons relax, without spin, and the atoms and the other core electrons are held. That cost less the 1s level's depth is set against its mean over eight O, or two atoms of that metal, drawn at random from the perfect cell, and the difference is added to the initial-state shift. A defect's cell is aligned with the perfect one on the levels of the half of the atoms that lie furthest from the defect. The atoms described are any hydroxyl's O, the nearest metal to any H on metal and, where electrons are trapped, the nearby metal or pair of metals whose spheres gain most s electrons in r²SCAN. Beside an H, those must also match the metals that hold the electrons in our DFT code. If that leaves no O or no metal, the most changed one is added, which is that within 4 Å whose 1s level the defect moves most, up or down. In, Ga and Zn count as bonded to O within 2.65, 2.35 and 2.5 Å, and to H within 2.45, 2.2 and 2.25, and H to O within 1.3.", "film's_making": "The film is modelled by 8 cubic, periodic and stoichiometric cells of 171 atoms, with no surface and no hydrogen of their own. A learned potential cooled each from a melt, at 10 K/ps from 1,900 to 700 K, at no pressure. r²SCAN relaxed the cells to zero pressure, though a cube keeps a shear stress of about 1 GPa, and aged them: it put a vacancy (neutral, and +2) or a proton at each O, or a hydride beside each metal atom, relaxed, undid that and relaxed again, and kept any form that was over 0.04 eV lower with no O–O or metal–metal bond. A wider search can still find lower ones. A sputtered or ALD film isn't made so, and its structure may differ.", "known_errors": "An initial-state shift can have the wrong sign beside a defect: in our first 450 or so defects, r²SCAN's hole added 0.4 to 1.0 eV at a hydroxyl, and took 0.3 to 1.0 eV from a metal with trapped electrons, 0.2 ± 0.1 from a hydride's metal and 0.1 ± 0.2 from an O beside a vacancy. Beside a charged defect that was alone, with no free carriers, the shifts would be roughly 0.2 eV higher for each positive charge and lower for each negative one, which can be 100% of them, and that isn't added. The few drawn atoms leave the zero of the shifts with a hole unsure by about 0.04 eV, or 8% of a shift of 0.5 eV. In five defects' cells, a cutoff of 600 eV or four k-points moved r²SCAN's shifts by at most 0.01 eV, or 2% of their mean size. Between gases, such shifts were within about 5% of those of PySCF with all electrons, though each metal had only two or three gases. No larger cell was tried, and no second code has repeated a film.", "lab_check": "Against hydroxyls' measured O 1s shifts in eight crystalline hydroxides and oxyhydroxides, r²SCAN's were 14% (0.16 eV) off on average, mostly too small, which passes our bar of 25%. LAK's and HSE06's were 12% off. In amorphous InGaZnO₄, ZnGa₂O₄ and ZnAl₂O₄, seven separations of O 1s from a metal's line, less the same in that metal's own oxide, were 92% (0.23 eV) off in r²SCAN, which misses that bar, though the sources themselves scatter by 0.1 to 0.3 eV. The shifts of metal–metal bonds in GaSe and InSe had the right sign and were 33% too small, but are too few for a test. No shift at a vacancy or a hydride was checked.", "series": "XPS shifts: added H atoms in amorphous In–Ga–Zn oxide (In:Ga:Zn = 1:2:1)", "cell": {"name": "cell 3, site 106", "atoms_with_no_defect": "In18 Ga36 Zn18 O99", "side_Å": 12.83, "film's_density_g/cm³": 5.66}, "charge": "+1", "hydrogen_is": "a hydroxyl", "atoms_within_4_Å_of_the_defect_or_described_below,_by_their_numbers_in_this_cell,_xyz_in_Å": "H 171: 0.00 0.00 0.00; O 107: 0.79 -0.17 -0.54; O 106: -1.46 -0.22 1.19; Ga 22: -0.17 -0.97 2.19; O 121: -1.71 0.45 -1.82; In 12: -0.28 -1.03 -2.33; In 4: 2.31 1.37 -0.07; O 73: 1.07 -2.21 1.60; In 2: -2.82 -0.75 -0.34; In 14: -1.07 2.38 -1.47; O 139: -1.45 2.59 0.69; O 72: -1.61 -2.28 -1.27; O 127: 1.01 2.81 -0.81; O 126: 0.62 0.30 3.17; Ga 42: 2.69 -1.71 0.80; Ga 25: -2.32 1.48 1.85; O 170: 3.07 -0.05 1.48; O 102: 2.69 1.15 -2.23; O 77: 3.43 -1.40 -0.91; O 155: 1.50 -1.54 -3.23; O 152: 2.45 2.33 1.93; Ga 35: 2.91 -0.66 -2.54", "atoms": [{"line": "O 1s of atom 107", "is": "a hydroxyl's O", "neighbours_(and_how_many_O_each_metal_has)": "In at 2.21 Å (6 O), In at 2.25 Å (5 O); H at 0.977 Å", "from_the_defect_Å": 0.98, "in_the_perfect_film": "Ga at 1.90 Å (4 O), In at 2.15 Å (6 O), In at 2.25 Å (5 O)", "moved_from_there_Å": 0.31, "initial-state_shift_in_r²SCAN_eV": 0.27, "of_which_the_change_from_the_perfect_film_eV": 0.6, "shift_with_the_hole_eV": {"r²SCAN": 0.75, "LAK": 0.92, "HSE06": 0.75}}, {"line": "Ga 2p of atom 22", "is": "the most changed metal within 4 Å", "neighbours": "O at 1.79, 1.80, 1.85 and 1.89 Å; nearest metal Ga at 2.90 Å", "from_the_defect_Å": 2.4, "in_the_perfect_film": "O at 1.84, 1.84, 1.86 and 1.90 Å; nearest metal Ga at 2.97 Å", "moved_from_there_Å": 0.82, "initial-state_shift_in_r²SCAN_eV": 0.02, "of_which_the_change_from_the_perfect_film_eV": 0.29, "shift_with_the_hole_eV": {"r²SCAN": 0.07, "LAK": 0.05, "HSE06": 0.05}}], "other_atoms_within_4_Å": {"columns": "the atom (and its neighbours), its distance from the defect in Å, its initial-state shift in r²SCAN, and the change in that from the perfect film, in eV", "rows": ["O 106 (InGa2, was InGa2Zn) 1.90 0.06 0.00", "O 121 (In4) 2.54 -0.08 -0.05", "In 12 (5 O) 2.56 -0.02 -0.05", "In 4 (6 O) 2.68 -0.36 0.09", "O 73 (Ga3) 2.93 0.40 0.38", "In 2 (6 O) 2.94 -0.21 0.05", "In 14 (6 O) 3.00 -0.20 -0.03", "O 139 (In2Ga) 3.04 -0.46 -0.09", "O 72 (In3Zn) 3.06 -0.31 0.03", "O 127 (In2Ga) 3.09 -0.30 -0.01", "O 126 (InGa2) 3.25 -0.12 0.23", "Ga 42 (4 O) 3.29 0.39 0.15", "Ga 25 (5 O) 3.31 -0.02 -0.13", "O 170 (InGa2) 3.41 -0.31 0.08", "O 102 (InGa2) 3.68 -0.12 -0.02", "O 77 (Ga2Zn) 3.82 0.33 0.02", "O 155 (InGaZn) 3.88 -0.15 0.00", "O 152 (In2GaZn) 3.89 -0.27 -0.01", "Ga 35 (4 O) 3.92 -0.23 0.00"]}, "initial-state_shifts_in_r²SCAN_of_the_cell's_98_O_other_than_a_hydroxyl's": {"mean_change_from_the_perfect_film_of_the_12_within_4_Å_eV": 0.05, "greatest_eV": {"here": 0.91, "at_the_same_sites_in_the_perfect_film": 0.86}, "number_over_+0.8_eV": {"here": 2, "at_the_same_sites_in_the_perfect_film": 1}}, "rough_addition_to_the_shifts_beside_the_defect_if_it_were_alone,_with_no_background_or_free_carriers,_as_a_point_charge_in_the_film's_calculated_static_permittivity_eV": 0.21, "mean_seconds_for_one_hole_on_16_vCPUs,_with_the_last_two_starting_from_r²SCAN's_orbitals": {"the start in PBEsol": 279, "r²SCAN": 484, "LAK": 558, "HSE06": 3206}, "run_times": ["r²SCAN ground state, with core levels and field gradients, in VASP, 2 runs (171 to 172 atoms): 743 to 829 s each on 16 vCPUs (AMD EPYC, Intel Xeon).", "single points with a core hole in r²SCAN, then LAK, then HSE06, in VASP, 2 runs (172 atoms): 3,601 to 5,453 s each on 16 vCPUs (AMD EPYC).", "LAK ground state, with core levels and field gradients, in VASP (172 atoms): 1,006 s on 16 vCPUs (AMD EPYC).", "HSE06 ground state, with core levels and field gradients, in VASP (172 atoms): 3,657 s on 16 vCPUs (AMD EPYC)."]}